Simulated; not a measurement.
{"formula": "Mg2Pt4Cu2B", "space_group": "I4/mmm", "property": "relaxed structure and formation energy", "method": {"name": "r²SCAN", "program": "our DFT code", "known_error": "On alloys and other crystals with few anions or none in our tests, it missed measured formation enthalpies by 0.05 eV per atom and volumes by 1.5% on average. Its competing phases and elements may have used any of our builds. Put on one zero, their energies agreed within 0.13 meV per atom in nine of ten, but about one magnetic run in fifty ended in another state."}, "notes": ["A learned potential took the relaxation's first steps, and DFT finished it. No distortion of lower symmetry was looked for, except any that an order of spins or orbitals brings, so the crystal may be unstable against one.", "The values with spin–orbit coupling rest on a further run, with no atom moved. All the others leave it out. In our tests on six compounds, our DFT code and VASP differed by 0.01 eV per atom on average in the coupling's effect on the formation energy.", "The hull is built from a list of measured and predicted phases of these elements, in the same method. Most of those were relaxed by a learned potential and then loosely by DFT, which in a few left the potential's cell as it was.", "In our tests the cohesive energies of 22 transition metals missed by 0.4 eV per atom on average, and a compound carries its elements' errors in proportion.", "The states at the Fermi level are averaged over about 0.1 eV.", "The formation energy is relative to hcp Mg, fcc Pt, fcc Cu and α-rhombohedral B.", "Our list of phases has no other structure of this formula, so none was compared."], "values": {"formation_energy_eV_per_atom": -0.604, "energy_above_hull_meV_per_atom": 0, "cohesive_energy_eV_per_atom": 5.06, "band_gap_eV": 0.0, "states_at_fermi_level_per_eV_per_atom": 0.22, "unenhanced_sommerfeld_coefficient_mJ_per_K2_per_mol_of_atoms": 0.52, "density_g_per_cm3": 12.83, "volume_Å3_per_atom": 13.9, "magnetic_order": "none", "formation_energy_with_spin_orbit_eV_per_atom": -0.578, "band_gap_with_spin_orbit_eV": 0.0, "states_at_fermi_level_with_spin_orbit_per_eV_per_atom": 0.23, "dimensions_of_bonding": 3, "is_polar": false, "nearest_neighbours_Å": {"Pt–B": 2.06, "Cu–B": 2.07, "Mg–Pt": 2.79}, "neighbours": {"Mg": "8 Pt at 2.79 Å and 4 Cu at 2.85 Å [cuboctahedron]", "Pt": "1 B at 2.06 Å, 4 Cu (2 at 2.66 and 2 at 2.92 Å), 4 Pt (2 at 2.78 and 2 at 2.91 Å) and 4 Mg at 2.79 Å", "Cu": "1 B at 2.07 Å, 8 Pt (4 at 2.66 and 4 at 2.92 Å) and 4 Mg at 2.85 Å", "B": "4 Pt at 2.06 Å and 2 Cu at 2.07 Å [BPt₄Cu₂ octahedron]"}, "shortest_distances_of_other_pairs_Å": {"Cu–Cu": 3.59, "Mg–Mg": 3.86}, "lowest_mixture_of_other_formulas": [{"formula": "Mg2Pt6B", "space_group": "Fm-3m", "share_of_atoms": 0.448, "formation_energy_eV_per_atom": -0.702, "structure_is_from": "Alexandria"}, {"formula": "PtCu7", "space_group": "Fm-3m", "share_of_atoms": 0.254, "formation_energy_eV_per_atom": -0.088, "structure_is_from": "Alexandria"}, {"formula": "MgPt", "space_group": "P4/mmm", "share_of_atoms": 0.228, "formation_energy_eV_per_atom": -0.912, "structure_is_by_analogy": true}, {"formula": "MgB7", "space_group": "Imma", "share_of_atoms": 0.07, "formation_energy_eV_per_atom": -0.16, "structure_is_from": "the Materials Project"}], "energy_above_that_mixture_meV_per_atom": -48}, "structure": {"cell": {"a": 5.689, "c": 7.73}, "sites": [["Mg", "4d", 0, 0.5, 0.25], ["Pt", "8h", 0.2557, 0.2557, 0], ["Cu", "4e", 0, 0, 0.2677], ["B", "2a", 0, 0, 0]], "relaxed_in": "r²SCAN", "before_relaxation": {"source": "a calculated one from the Alexandria database", "space_group": "I4/mmm", "cell": {"a": 5.725, "c": 7.862}, "sites": [["Mg", "4d", 0, 0.5, 0.25], ["Pt", "8h", 0.256, 0.256, 0], ["Cu", "4e", 0, 0, 0.2661], ["B", "2a", 0, 0, 0]]}}, "notes_on_the_results": {"notes": ["The relaxed crystal is itself among the listed phases, one from Alexandria.", "No lower state came from starting with parallel spins."]}, "run_times": {"relaxation_and_ground_state": ["The learned potential PET-MAD, first guess at the structure, which DFT may not use (9 atoms): 11 s on 4 vCPUs (Intel Xeon).", "Our DFT code, r²SCAN single point, 5 runs (9 atoms): from 8 s (7×7×7 k-mesh, light settings) to 13 s (9×9×9 k-mesh) on 4 vCPUs (AMD EPYC), summing to 55 s.", "Our DFT code, r²SCAN relaxation (9 atoms, 7×7×7 k-mesh, 5 steps): 16 s on 4 vCPUs (AMD EPYC).", "Our DFT code, r²SCAN single point with band energies (9 atoms, 7×7×7 k-mesh, bands at 150 k-points): 21 s on 4 vCPUs (AMD EPYC).", "Our DFT code, r²SCAN single point with density of states (9 atoms, 6×6×6 k-mesh, 12×12×12 k-mesh for the density of states): 15 s on 4 vCPUs (AMD EPYC).", "Our DFT code, r²SCAN+SOC single point with density of states (9 atoms, 6×6×6 k-mesh, 12×12×12 k-mesh for the density of states): 22 s on 16 vCPUs (AMD EPYC).", "Together these used 14 vCPU-minutes."]}}